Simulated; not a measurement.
{"formula": "Tl3InNp2S6", "space_group": "C2/m", "property": "Bader charges", "method": {"name": "r²SCAN+rVV10, with Bader's analysis of the density", "program": "our DFT code", "known_error": "In our tests on over 100 crystals, our DFT code's and VASP's mean charges of an element differed by 0.01 e in the median, and by about 0.3 e at most, in perchlorates, where our DFT code's match a calculation with all the electrons."}, "notes": ["A Bader charge is not an oxidation state: in a salt it's usually smaller, and in an alloy it also counts how the atoms share the space.", "Our own script averages the atoms' charges, and gives any maximum of the density on a bond between two like atoms of a non-metal or metalloid to those atoms.", "Electrons between the atoms, as in an electride, count as an atom's unless the density has a maximum there.", "The values leave out spin–orbit coupling.", "The remaining notes are on the crystal's structure and ground state.", "A partly filled 5f shell has several states in r²SCAN, and a calculation can end in one that is up to 0.1 eV per atom above the lowest, with another gap and another ranking of the magnetic orders.", "The ground state's moments on neptunium are the spins alone, without the orbital moments that spin–orbit coupling brings. The real moments on neptunium, and their order, may be quite different, or they may vanish.", "r²SCAN puts the filled 5f levels of neptunium too high and the empty ones too low, which can close a gap, and then makes its magnetic order unreliable.", "r²SCAN+rVV10 can give a metal moments that are too large, or that the real one lacks, and can choose the wrong order."], "caution": "The crystal's structure or ground state is in some doubt; see the notes after the results.", "values": {"mean_charges_e": {"Tl": 0.59, "In": 1.41, "Np": 1.88, "S": -1.16}, "mean_basin_volumes_Å3": {"Tl": 30.0, "In": 15.8, "Np": 21.0, "S": 27.8}}, "structure": {"cell": {"a": 7.017, "b": 12.13, "c": 7.758, "beta": 107.63}, "sites": [["Tl", "2a", 0, 0, 0], ["Tl", "4g", 0, 0.3295, 0], ["In", "2d", 0, 0.5, 0.5], ["Np", "4h", 0, 0.1659, 0.5], ["S", "4i", 0.2481, 0, 0.7049], ["S", "8j", 0.2751, 0.159, 0.3027]], "relaxed_in": "r²SCAN+rVV10", "starting_structure": "a calculated one from the Alexandria database"}, "ground_state": {"method": "r²SCAN+rVV10", "program": "our DFT code", "energy_above_hull_meV_per_atom": 45, "magnetic_order": "ferromagnetic", "kind_of_order_is_decided_in_this_method": false}, "notes_on_the_results": {"notes": ["The remaining notes are on the crystal's structure and ground state.", "The magnetic order is undecided, since the lowest states are too close to rank with confidence.", "The gap depends on the order: in r²SCAN+rVV10 and on the same k-points, another state, with opposed spins and no net moment, has a gap that is 0.07 eV wider.", "The ground state's bands, in r²SCAN+rVV10, touch or overlap only slightly, and that functional can close a real gap.", "Spin–orbit coupling takes the ground state's density of states at the Fermi level from 0.03 to 0.20 per eV per atom."]}, "run_times": {"this_property": ["Our DFT code, r²SCAN+rVV10 single point with Bader charges (12 atoms, 294 k-points, spin-polarised): 99 s on 16 vCPUs (Intel Xeon)."]}}